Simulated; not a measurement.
{"formula": "BaIr2BP", "space_group": "I4mm", "property": "orbital make-up of the electronic states", "method": {"name": "r²SCAN, with Löwdin's projections of the states", "program": "our DFT code", "known_error": "In our tests on 61 crystals, our DFT code and VASP agreed within 0.05 eV on a centre and 1 point on a share nine times in ten, but another choice of orbitals often changes a share by 10 to 60% of itself, and typically moves a centre by 0.1 eV, or by 0.3 for an early metal's d and 0.7 for a metal's p."}, "notes": ["Our DFT code projects the states on free atoms' orbitals, made orthogonal by Löwdin's method, and our own script averages over energy, so counts and shares are approximate.", "A shell's centre is the mean energy of the middle 80% of its filled states, over all its element's atoms, and its marks are the means around their 10% and 90% points. Its count includes its share of the bonds, so a formally empty shell has one too.", "Energies are from the Fermi level, and states are counted down to −12 eV, or −17 for Ba 5p, B 2p and P 3p. A shell may have gaps between its marks, so its centre is a mean and needn't be a level. Weight in a distant band can pull a mark far out, and the centre too.", "Densities of states are of both spins, and are converged to about 5%, except beside narrow peaks and in dips. Those at the Fermi level are averaged over about 0.1 eV, so beside a steep edge they take in its tail.", "The rest of the states lies in shells that aren't named, such as most elements' outer s, or in no orbital, as between the atoms. Most metals' empty p shells aren't projected on, so their neighbours' counts and shares take in part of that weight.", "The empty d shell of Ba is projected on for the shares, and not for the counts.", "The d shell of Ba is wide enough to take in part of the neighbours' states, so its weight at the Fermi level can be too high.", "These states are calculated without spin–orbit coupling, which would split Ba 5p and Ir 5d."], "structure": {"cell": {"a": 3.941, "c": 12.062}, "sites": [["Ba", "2a", 0, 0, 0], ["Ir", "4b", 0, 0.5, 0.2475], ["B", "2a", 0, 0, 0.6781], ["P", "2a", 0, 0, 0.3515]], "relaxed_in": "r²SCAN", "starting_structure": "a calculated one from the Open Quantum Materials Database"}, "values": {"filled_shells": {"Ba 5p": {"electrons_per_atom": 6.0, "centre_eV": -13.9, "lower_mark_eV": -14.4, "upper_mark_eV": -12.8}, "Ir 5d": {"electrons_per_atom": 7.9, "centre_eV": -3.9, "lower_mark_eV": -6.8, "upper_mark_eV": -1.5}, "B 2p": {"electrons_per_atom": 2.6, "centre_eV": -4.22, "lower_mark_eV": -7.4, "upper_mark_eV": -1.2}, "P 3p": {"electrons_per_atom": 3.8, "centre_eV": -4.98, "lower_mark_eV": -7.6, "upper_mark_eV": -1.4}}, "states_at_the_fermi_level_per_eV_per_atom": 0.23, "mean_states_per_eV_per_atom_in_ranges_from_the_fermi_level": {"−1.5 to 0 eV": 0.35, "−0.3 to 0 eV": 0.27, "0 to 0.3 eV": 0.21, "0 to 1.5 eV": 0.39}, "shares_at_the_fermi_level_percent": {"Ir 5d": 41, "P 3p": 19, "Ba 5d": 12, "B 2p": 9, "the rest": 18}, "states_at_the_fermi_level_per_eV_per_atom_of_its_element": {"Ba 5d": 0.14, "Ir 5d": 0.24, "B 2p": 0.1, "P 3p": 0.22}}, "ground_state": {"method": "r²SCAN", "program": "our DFT code", "energy_above_hull_meV_per_atom": 0, "magnetic_order": "none"}, "notes_on_the_results": {"notes": ["Within 1.5 eV of the Fermi level the density of states, per eV and atom and averaged over about 0.1 eV, is highest (0.96) at the upper end of that range. Within 1.5 eV of the Fermi level it is lowest (0.18) at +0.30 eV."]}, "run_times": {"this_property": ["Our DFT code, r²SCAN single point with density of states, 2 runs (5 atoms, 10×10×10 k-mesh, 18×18×18 k-mesh for the density of states): 16 to 18 s each on 16 vCPUs (AMD EPYC).", "Of these, the runs added for the analysis of the shells (methods run: r²SCAN) used 4.3 vCPU-minutes.", "Of these, the runs added for the analysis of the Fermi level (methods run: r²SCAN) used 4.8 vCPU-minutes.", "A calculation may also rest on runs that weren't added for it."]}}